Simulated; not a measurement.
{"formula": "BaVO3Cl", "space_group": "Pnma", "property": "effective masses", "method": {"name": "r²SCAN without spin–orbit coupling or phonons, as the bare bands' conductivity masses, averaged over each edge's carriers at 300 K", "program": "The DFT code and BoltzTraP2 26.3.1"}, "notes": ["A carrier's mass is the harmonic mean over directions.", "The distance to the next band is the least at one k-point, among the states within 0.1 eV of the edge.", "Values are capped at 50 mₑ. A heavier mass is only rough, and the interpolation's noise can make it far too light.", "Coordinates of k are in the reciprocal axes of the conventional cell.", "The remaining notes are on the crystal's structure and ground state.", "In our tests on thirteen oxides of pentavalent V, the gap in r²SCAN was from 13% narrower than the measured one to 30% wider, and more often wider."], "caution": "Some of these results are doubtful; see the notes after them.", "structure": {"cell": {"a": 10.516, "b": 5.271, "c": 7.387}, "sites": [["Ba", "4c", 0.1958, 0.25, 0.0972], ["V", "4c", 0.0428, 0.25, 0.5485], ["O", "4c", 0.143, 0.25, 0.7142], ["O", "8d", 0.0932, 0.5073, 0.4058], ["Cl", "4c", 0.3956, 0.25, 0.4251]], "relaxed_in": "r²SCAN", "starting_structure": "a calculated one from the Materials Project"}, "values": {"electron_mass_mₑ": 3.8, "electron_masses_by_direction_mₑ": {"along b": 1.9, "along a": 6.2, "along c": 9.7}, "electron_density_of_states_mass_mₑ": 3.8, "effective_density_of_conduction_states_at_300_K_per_cm3": 1.8e+20, "conduction_bottom_at": "Γ", "distance_to_the_next_conduction_band_eV": 0.0, "hole_mass_mₑ": 3.6, "hole_masses_by_direction_mₑ": {"along b": 1.3, "along c": 16, "along a": "over 50"}, "hole_density_of_states_mass_mₑ": 8.2, "effective_density_of_valence_states_at_300_K_per_cm3": 5.9e+20, "valence_top_at": "zone-boundary point k = (0, 0, 0.5)", "distance_to_the_next_valence_band_eV": 0.0}, "ground_state": {"method": "r²SCAN", "program": "dft", "energy_above_hull_meV_per_atom": 0, "magnetic_order": "none"}, "notes_on_the_results": {"notes": ["Holes, whose edge lies at the zone-boundary point k = (0, 0, 0.5): 1.30 mₑ along b, 15.6 along c and 240 along a, with a harmonic mean of 3.59. Their density-of-states mass, with all bands and valleys, is 8.23 mₑ. Two bands meet at the edge."], "on_the_method": {"known_error": "We have no test on bands as narrow as its electrons' and holes', whose masses depend strongly on the functional, and whose real carriers often hop as small polarons."}}, "run_times": {"this_property": ["r²SCAN single point with band energies, 5 runs (24 atoms, 45 k-points): from 11 s (bands at 36 k-points) to 33 s (bands at 320 k-points) on 16 vCPUs (AMD EPYC), summing to 2.0 min.", "r²SCAN single point with band energies (24 atoms, 45 k-points, bands at 1 k-point): 14 s on 4 vCPUs (AMD EPYC).", "BoltzTraP2, band interpolation and Boltzmann transport (24 atoms, 12 bands, 388 irreducible k-points): 7 s on 4 vCPUs (AMD EPYC).", "Together these used 34 vCPU-minutes."]}}